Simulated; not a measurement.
{"formula": "Fe3Pt", "space_group": "Fm-3m", "property": "magnetocrystalline anisotropy and orbital moments", "method": {"name": "r²SCAN with spin–orbit coupling, by second variation with a local stand-in for r²SCAN's exchange–correlation kernel in the spins' response", "program": "dft", "known_error": "We haven't tested its orbital moments against measurements."}, "notes": ["Orbital moments are means over a site's atoms, within atomic spheres, in second variation, and positive where parallel to the atom's spin.", "The finest k-mesh has 729 points, with 42 empty bands and a smearing of 0.1 eV.", "An element's sites are numbered as they come in the structure.", "The remaining notes are on the crystal's structure and ground state.", "r²SCAN puts the magnetic metals Cr, Fe and Co too low in energy beside many of their compounds, so one that has been made can seem unstable, most of all where that element is among its competing phases.", "r²SCAN can give a metal moments that are too large, or that the real one lacks, and can choose the wrong order."], "caution": "The crystal's structure or ground state is in some doubt; see the notes after the results.", "values": {"anisotropy_constant_MJ_per_m3": null, "spin_magnetisation_T": 2.1, "orbital_moments_μB": {"spins along a": {"Fe1": 0.034, "Fe2": 0.07, "Pt": 0.125}}}, "measured": ["Measured on Fe3Pt (Cu3Au (L1_2) type, ordered, Pm-3m): saturation moment per atom 2.2 μB (extrapolated to 0 K, magnetization).", "Measured on Fe0.75Pt0.25 (Pm-3m): saturation moment per atom 2.15 μB."], "structure": {"cell": {"a": 5.923}, "sites": [["Fe", "4a", 0, 0, 0], ["Fe", "8c", 0.25, 0.25, 0.25], ["Pt", "4b", 0.5, 0.5, 0.5]], "relaxed_in": "r²SCAN", "starting_structure": "a calculated one from the Open Quantum Materials Database"}, "ground_state": {"method": "r²SCAN", "program": "dft", "energy_above_hull_meV_per_atom": 26, "magnetic_order": "ferromagnetic"}, "notes_on_the_results": {"notes": ["Spin–orbit coupling is added to the collinear state by second variation. In r²SCAN the spin moments within atomic spheres are Fe1 2.81, Fe2 3.15, Pt 0.61 μB.", "The crystal and its order are cubic, so to second order in the coupling no direction is favoured. The fourth-order constant that is left isn't calculated. In a metal it is usually some hundredths of a MJ/m³, but can be much more where an atom has a large orbital moment.", "The remaining notes are on the crystal's structure and ground state.", "The crystal lies 26 meV per atom above another structure of this formula, one from Alexandria in space group Pm-3n."]}, "run_times": {"this_property": ["r²SCAN single point with force-theorem magnetic anisotropy (4 atoms, 9×9×9 k-mesh, spin-polarised): 18 s on 4 vCPUs (AMD EPYC)."]}}